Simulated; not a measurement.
{"formula": "RhO", "space_group": "P4_2/mmc", "property": "a calculation that gave no result", "of": {"calculation": "magnetocrystalline anisotropy", "settings": {"functional": "r2SCAN", "self-consistent": false}}, "method": {"name": "magnetocrystalline anisotropy, for the crystal as relaxed in r²SCAN", "program": "dft"}, "notes": ["The remaining notes are on the crystal's structure and ground state.", "Without a U, r²SCAN can turn an insulating oxide or halide with moments into a metal.", "r²SCAN can give a metal moments that are too large, or that the real one lacks, and can choose the wrong order."], "caution": "The crystal's structure or ground state is in some doubt; see the notes after the results.", "structure": {"cell": {"a": 2.79, "c": 5.822}, "sites": [["Rh", "2c", 0, 0.5, 0], ["O", "2e", 0, 0, 0.25]], "relaxed_in": "r²SCAN", "starting_structure": "a calculated one from the Alexandria database"}, "ground_state": {"method": "r²SCAN", "program": "dft", "energy_above_hull_meV_per_atom": 71, "magnetic_order": "ferromagnetic", "kind_of_order_is_decided_in_this_method": false}, "notes_on_the_results": {"notes": ["The anisotropy is not settled, since the spins' response to spin–orbit coupling could not be solved.", "The remaining notes are on the crystal's structure and ground state.", "The magnetic order is undecided, since the lowest states are too close to rank with confidence."]}, "run_times": {"this_calculation": ["r²SCAN single point with force-theorem magnetic anisotropy, stopped by an error (4 atoms, 1,183 k-points, spin-polarised): 16 s on 16 vCPUs (Intel Xeon)."]}}